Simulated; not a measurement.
{"formula": "NbFeNi", "space_group": "Imma", "property": "Bader charges", "method": {"name": "r²SCAN, with Bader's analysis of the density", "program": "our DFT code", "known_error": "In our tests on over 100 crystals, our DFT code's and VASP's mean charges of an element differed by 0.01 e in the median, and by about 0.3 e at most, in perchlorates, where our DFT code's match a calculation with all the electrons."}, "notes": ["A Bader charge is not an oxidation state: in a salt it's usually smaller, and in an alloy it also counts how the atoms share the space.", "Our own script averages the atoms' charges, and gives any maximum of the density on a bond between two like atoms of a non-metal or metalloid to those atoms.", "Electrons between the atoms, as in an electride, count as an atom's unless the density has a maximum there.", "The remaining notes are on the crystal's structure and ground state.", "r²SCAN puts the magnetic metals Cr, Fe and Co too low in energy beside many of their compounds, so one that has been made can seem unstable, most of all where that element is among its competing phases.", "r²SCAN can give a metal moments that are too large, or that the real one lacks, and can choose the wrong order."], "caution": "The crystal's structure or ground state is in some doubt; see the notes after the results.", "structure": {"cell": {"a": 4.764, "b": 4.837, "c": 6.862}, "sites": [["Nb", "4e", 0, 0.25, 0.6236], ["Fe", "4c", 0.25, 0.25, 0.25], ["Ni", "4a", 0, 0, 0]], "relaxed_in": "r²SCAN", "starting_structure": "a calculated one from the Alexandria database"}, "values": {"mean_charges_e": {"Nb": 0.88, "Fe": -0.21, "Ni": -0.67}, "mean_basin_volumes_Å3": {"Nb": 14.6, "Fe": 12.2, "Ni": 12.7}}, "ground_state": {"method": "r²SCAN", "program": "our DFT code", "energy_above_hull_meV_per_atom": 64, "magnetic_order": "antiferromagnetic"}, "notes_on_the_results": {"notes": ["The remaining notes are on the crystal's structure and ground state.", "In its magnetic order, a distortion strains the crystal by up to 0.2%, which is averaged out in the structure that is given."]}, "run_times": {"this_property": ["Our DFT code, r²SCAN single point with Bader charges (12 atoms, 576 k-points, spin-polarised): 3.7 min on 16 vCPUs (AMD EPYC)."]}}